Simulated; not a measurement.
{"material": "amorphous SiO₂/largely crystalline HfO₂ with an oxide layer of Ga, at 10.9×10¹⁴ cations/cm²", "family": "thinner and thicker dipole layers between amorphous silica and largely crystalline hafnia", "design": {"dopant": "Ga", "codopant": null, "share": 50, "cations": 12}, "added_cations_1e14_per_cm2": {"Ga": 10.88}, "method": "Learned potentials made this structure. NEP89 quenched the two films, and PET-MAD relaxed them, and then, with every mass set to 25 u, melted the middle of the stack at 5000 K, held it at 3200 K for 4.5 ps, cooled it to 1400 K in 9 ps and then to 100 K, and relaxed it. r²SCAN at 500 eV (PAW, Γ point, dipole correction) then relaxed it for up to 12 steps, towards 0.12 eV/Å. Atoms tagged 0 stayed where the potentials put them, and those tagged 2 moved as one body. The undoped stacks' and crystalline oxides' values were calculated beforehand in the DFT code, with the same PAW files. A threshold shift is the vacuum step of a blank, which is the same stack with a layer of HfO₂, less this stack's. The blank's layer has as many cations as this one. What HSE06 adds to the blank is taken from a blank with eight. No cell was tested for whether bonds still join the silica to the hafnia.", "check_against_measurements": "At this dose the method failed its check. With La, Al and Y, mean shifts from the blank were 0.37 V off, where predicting no shift gives 0.29, though the three came out in the measured order. From the stack with no layer, which wasn't the check's zero, they were 0.20 V off. The measured values were interpolated or scaled from other doses, and the other elements and quantities are unchecked at this one. No measured shift was compared for Ga.", "limits": "There is no silicon channel, gate metal or fixed charge, and the layer was put at the interface by hand. The potentials have no explicit long-range electrostatics. PET-MAD's energies favour large dipoles more than r²SCAN's do, so it probably exaggerates differences between layers. The slab's free faces can set its gap. The melt's height is fixed by an assumed volume for each oxide, which the added thickness mostly repeats.", "note": "This is one small glass. Its step scatters from glass to glass by 0.6 to 1.2 V, depending on the layer, so only the mean of many is a prediction. A state's shares are as the DFT code divides it among the atoms, and another division would give other shares.", "zero_of_the_shifts": "The blank only adds HfO₂ to HfO₂, which should shift nothing, yet its vacuum step lies 0.41 ± 0.05 V from that of the stack with no layer, for an unknown cause. So the zero of these shifts is unsure by about that much, and those from the blank were mostly more negative than the measured ones.", "threshold_shift_of_all_cells_V": {"mean": 0.132, "standard_error": 0.076, "cells": 128, "mean_from_the_stack_with_no_layer": 0.542}, "r2SCAN": {"vacuum_step_hafnia_less_silica_eV": -0.318, "slab_gap_eV": 3.249, "highest_filled_state_shares": {"Si": 0.0, "O": 0.96, "Hf": 0.04, "Ga": 0.0}, "lowest_empty_state_shares": {"Si": 0.05, "O": 0.58, "Hf": 0.08, "Ga": 0.3}, "threshold_shift_V": -1.266, "largest_force_left_eV_per_angstrom": 0.11, "dopants": {"Ga": {"effective_coordination_number": 3.93, "oxygen_bond_angstrom": 1.86, "share_of_its_oxygens_on_Si": 0.33, "share_of_its_oxygens_on_Hf": 0.72}}, "Si_O_Si_bridges": 42, "oxygens_on_one_Si": 12, "O_O_bonds": 0}, "structure_from_the_learned_potentials": {"cell_angstrom": [10.5, 10.5, 30.0], "elements": "Si Si O O O O O Si O O Si O O O Si O O O Si O O Si Si O O O O Si O O O O Si O Si O Si O Si O O O O O Si O Si Si Si O O Si Si O O O O O O Si O O O O O Si O Si Si O Si O O O O Hf O Hf Hf Hf O O O O O O Hf Hf Hf O O O Hf Hf Hf O O O O O Hf O O O O Hf Hf O O Hf O Hf O O O Hf Hf O O O Hf Hf O O Hf O Hf Hf O Hf O Hf O O O O O O O O O O O O Ga Ga O Ga Ga Ga O O Ga O O O O Ga Ga O O O O O O O O Ga O Ga O Ga Ga O", "tags": "000111010100000011001001000110110001111011011111100000000101101100010110222122122112112112122112112122221111222212121212121111222122111111112222111111111111111111111111111111", "positions_angstrom": [[7.484, 8.54, 6.38], [7.099, 0.85, 6.369], [1.597, 6.34, 6.038], [5.862, 9.606, 12.448], [4.588, 6.322, 11.343], [4.781, 3.859, 12.26], [4.735, 9.194, 9.047], [1.472, 7.885, 11.232], [6.748, 2.186, 5.502], [10.424, 0.568, 11.199], [2.865, 2.581, 6.505], [6.34, 3.605, 7.613], [8.898, 7.745, 6.427], [1.711, 3.65, 6.068], [1.023, 4.974, 6.68], [5.766, 0.5, 7.269], [2.734, 5.322, 12.882], [7.977, 3.674, 11.952], [5.43, 6.338, 6.144], [4.28, 2.982, 5.865], [5.855, 1.842, 12.878], [6.027, 9.98, 8.519], [9.657, 0.68, 8.199], [10.473, 3.091, 11.586], [5.428, 6.012, 7.759], [2.886, 7.628, 7.995], [1.308, 4.886, 8.282], [3.709, 4.995, 11.658], [1.465, 6.417, 10.523], [9.919, 5.189, 6.488], [6.615, 0.008, 9.936], [9.786, 5.446, 12.752], [6.574, 5.019, 8.396], [10.076, 2.051, 8.993], [5.82, 3.424, 6.072], [1.847, 1.935, 10.242], [6.752, 9.401, 11.134], [3.095, 1.831, 12.993], [0.488, 6.458, 16.665], [6.456, 7.503, 5.714], [4.331, 1.946, 10.562], [9.739, 5.026, 10.151], [7.07, 8.876, 7.928], [1.56, 6.551, 17.923], [6.19, 6.425, 11.051], [6.46, 5.177, 10.006], [9.429, 4.332, 11.632], [4.411, 2.199, 12.18], [9.633, 9.752, 10.763], [3.097, 2.569, 8.105], [2.08, 8.963, 5.909], [1.762, 10.338, 6.739], [2.645, 7.499, 6.39], [8.332, 1.097, 7.389], [2.472, 10.2, 8.183], [7.482, 9.965, 5.569], [10.321, 6.966, 8.438], [2.55, 8.77, 10.411], [4.007, 6.961, 5.701], [0.476, 5.791, 9.392], [1.696, 7.961, 12.845], [2.395, 1.121, 5.984], [9.372, 9.936, 9.183], [3.15, 4.232, 10.33], [0.201, 0.15, 7.069], [9.241, 6.435, 7.317], [7.943, 5.784, 8.009], [0.283, 1.962, 10.487], [3.154, 8.936, 8.917], [10.463, 8.414, 11.039], [3.133, 2.704, 9.715], [5.884, 4.93, 5.416], [5.667, 4.165, 22.567], [5.67, 7.666, 22.561], [8.195, 0.672, 22.762], [9.443, 9.263, 17.779], [8.192, 7.67, 22.758], [4.411, 0.665, 24.145], [6.766, 0.865, 16.803], [9.66, 4.168, 24.156], [2.941, 7.662, 22.752], [1.948, 8.668, 20.234], [1.998, 2.642, 20.904], [0.42, 0.678, 22.563], [2.901, 8.922, 17.017], [5.19, 5.017, 19.678], [4.412, 4.163, 24.15], [3.957, 1.737, 18.176], [6.402, 3.36, 19.355], [5.701, 2.417, 24.524], [2.812, 3.663, 18.485], [0.416, 4.166, 22.574], [9.661, 7.669, 24.145], [9.149, 4.311, 20.863], [0.874, 1.609, 19.589], [3.261, 2.411, 24.579], [5.095, 0.245, 17.802], [9.78, 2.358, 20.621], [0.452, 9.42, 24.508], [7.664, 9.738, 17.307], [1.829, 9.416, 23.04], [0.419, 7.664, 22.563], [2.945, 0.669, 22.754], [3.262, 9.413, 24.566], [2.227, 5.755, 20.795], [0.369, 8.998, 14.7], [3.338, 4.14, 20.373], [7.34, 2.648, 20.997], [8.511, 5.924, 24.578], [9.664, 0.67, 24.148], [5.672, 0.676, 22.565], [1.825, 2.416, 23.053], [6.298, 4.188, 14.773], [5.7, 9.417, 24.512], [2.291, 10.02, 14.6], [7.077, 5.918, 23.05], [1.87, 3.468, 16.576], [8.192, 4.169, 22.77], [9.295, 8.147, 13.904], [3.262, 5.918, 24.576], [8.468, 7.506, 20.477], [7.079, 9.42, 23.048], [2.518, 0.522, 18.976], [5.317, 6.024, 17.066], [8.299, 0.854, 20.386], [5.631, 2.994, 17.364], [4.41, 7.663, 24.14], [1.824, 5.913, 23.052], [8.514, 9.419, 24.576], [3.441, 6.88, 16.881], [0.451, 5.92, 24.524], [7.077, 2.42, 23.055], [8.586, 2.29, 16.46], [7.275, 1.478, 18.794], [7.802, 9.453, 20.894], [3.95, 7.643, 14.981], [10.102, 5.954, 20.44], [7.274, 7.389, 18.966], [0.752, 2.431, 15.124], [7.606, 5.714, 21.024], [8.513, 2.418, 24.584], [5.7, 5.917, 24.517], [0.453, 2.415, 24.527], [2.941, 4.165, 22.767], [6.373, 0.24, 13.757], [1.109, 7.043, 19.942], [4.685, 2.496, 19.95], [1.737, 1.217, 14.069], [6.592, 3.698, 13.101], [3.032, 9.181, 18.884], [9.992, 8.073, 19.296], [9.941, 7.668, 16.553], [5.689, 6.606, 18.855], [10.316, 10.234, 16.247], [5.332, 0.009, 15.269], [9.862, 0.248, 19.191], [3.269, 4.878, 15.988], [5.176, 4.401, 16.153], [9.596, 1.26, 15.214], [8.361, 4.16, 18.883], [7.766, 0.722, 14.814], [0.041, 0.32, 13.805], [6.566, 7.896, 10.52], [7.021, 6.231, 12.443], [10.472, 4.913, 16.594], [3.09, 1.992, 16.365], [1.453, 6.912, 15.372], [2.692, 6.801, 13.895], [8.292, 9.548, 11.62], [9.361, 3.562, 17.475], [4.15, 7.617, 18.714], [8.652, 6.802, 13.008], [3.802, 9.551, 15.492], [0.459, 2.732, 18.007]]}, "structure_after_r2SCAN": {"cell_angstrom": [10.5, 10.5, 30.0], "elements": "Si Si O O O O O Si O O Si O O O Si O O O Si O O Si Si O O O O Si O O O O Si O Si O Si O Si O O O O O Si O Si Si Si O O Si Si O O O O O O Si O O O O O Si O Si Si O Si O O O O Hf O Hf Hf Hf O O O O O O Hf Hf Hf O O O Hf Hf Hf O O O O O Hf O O O O Hf Hf O O Hf O Hf O O O Hf Hf O O O Hf Hf O O Hf O Hf Hf O Hf O Hf O O O O O O O O O O O O Ga Ga O Ga Ga Ga O O Ga O O O O Ga Ga O O O O O O O O Ga O Ga O Ga Ga O", "tags": "000111010100000011001001000110110001111011011111100000000101101100010110222122122112112112122112112122221111222212121212121111222122111111112222111111111111111111111111111111", "positions_angstrom": [[7.484, 8.54, 6.38], [7.099, 0.85, 6.369], [1.597, 6.34, 6.038], [5.918, 9.399, 12.37], [4.694, 6.143, 11.42], [4.993, 3.612, 12.173], [4.735, 9.194, 9.047], [1.579, 7.823, 11.227], [6.748, 2.186, 5.502], [10.298, 0.637, 11.245], [2.865, 2.581, 6.505], [6.34, 3.605, 7.613], [8.898, 7.745, 6.427], [1.711, 3.65, 6.068], [1.023, 4.974, 6.68], [5.766, 0.5, 7.269], [2.895, 5.036, 12.872], [8.153, 3.522, 11.765], [5.43, 6.338, 6.144], [4.28, 2.982, 5.865], [6.14, 1.579, 12.669], [6.027, 9.98, 8.519], [9.657, 0.68, 8.199], [10.72, 3.156, 11.473], [5.428, 6.012, 7.759], [2.886, 7.628, 7.995], [1.308, 4.886, 8.282], [3.882, 4.75, 11.659], [1.521, 6.387, 10.481], [9.919, 5.189, 6.488], [6.673, -0.068, 9.933], [9.874, 5.309, 12.775], [6.574, 5.019, 8.396], [10.076, 2.051, 8.993], [5.82, 3.424, 6.072], [1.91, 1.725, 10.204], [6.803, 9.239, 11.053], [3.403, 1.521, 12.897], [0.963, 6.074, 16.545], [6.456, 7.503, 5.714], [4.446, 1.759, 10.428], [9.754, 5.07, 10.139], [7.07, 8.876, 7.928], [2.054, 6.161, 17.78], [6.278, 6.318, 11.054], [6.49, 5.074, 10.0], [9.565, 4.281, 11.576], [4.661, 1.945, 12.045], [9.689, 9.733, 10.784], [3.097, 2.569, 8.105], [2.08, 8.963, 5.909], [1.762, 10.338, 6.739], [2.645, 7.499, 6.39], [8.332, 1.097, 7.389], [2.472, 10.2, 8.183], [7.482, 9.965, 5.569], [10.321, 6.966, 8.438], [2.628, 8.748, 10.426], [4.007, 6.961, 5.701], [0.495, 5.798, 9.378], [1.911, 7.72, 12.812], [2.395, 1.121, 5.984], [9.444, 9.923, 9.193], [3.248, 4.056, 10.337], [0.201, 0.15, 7.069], [9.241, 6.435, 7.317], [7.943, 5.784, 8.009], [0.347, 1.927, 10.459], [3.154, 8.936, 8.917], [10.611, 8.46, 11.092], [3.19, 2.543, 9.707], [5.884, 4.93, 5.416], [6.24, 3.695, 22.342], [6.242, 7.196, 22.336], [8.767, 0.202, 22.536], [9.826, 8.828, 17.628], [8.764, 7.2, 22.533], [4.983, 0.195, 23.92], [7.209, 0.474, 16.628], [10.233, 3.698, 23.932], [3.513, 7.192, 22.527], [2.48, 8.26, 20.145], [2.515, 2.194, 20.687], [0.992, 0.208, 22.338], [3.329, 8.534, 16.905], [5.685, 4.622, 19.468], [4.984, 3.693, 23.925], [4.414, 1.328, 18.026], [6.904, 2.957, 19.176], [6.273, 1.947, 24.299], [3.296, 3.252, 18.315], [0.989, 3.695, 22.348], [10.233, 7.198, 23.92], [9.687, 3.852, 20.653], [1.339, 1.153, 19.439], [3.834, 1.941, 24.354], [5.538, -0.168, 17.636], [10.27, 1.888, 20.473], [1.025, 8.95, 24.282], [8.077, 9.318, 17.056], [2.401, 8.946, 22.815], [0.991, 7.194, 22.338], [3.517, 0.198, 22.529], [3.834, 8.943, 24.34], [2.755, 5.334, 20.598], [0.743, 8.622, 14.615], [3.858, 3.713, 20.209], [7.852, 2.216, 20.783], [9.083, 5.453, 24.353], [10.236, 0.199, 23.923], [6.244, 0.205, 22.34], [2.397, 1.945, 22.828], [6.704, 3.877, 14.634], [6.272, 8.946, 24.287], [2.697, 9.655, 14.527], [7.649, 5.448, 22.825], [2.333, 3.082, 16.454], [8.764, 3.699, 22.545], [9.537, 7.978, 13.894], [3.834, 5.448, 24.351], [8.983, 7.039, 20.28], [7.652, 8.95, 22.824], [2.999, 0.096, 18.83], [5.802, 5.661, 16.882], [8.764, 0.409, 20.184], [6.089, 2.589, 17.193], [4.982, 7.193, 23.915], [2.397, 5.443, 22.827], [9.086, 8.949, 24.351], [3.919, 6.514, 16.719], [1.023, 5.45, 24.299], [7.649, 1.949, 22.83], [9.018, 1.898, 16.304], [7.734, 1.058, 18.602], [8.308, 8.99, 20.665], [4.373, 7.33, 14.827], [10.62, 5.511, 20.251], [7.825, 6.964, 18.729], [1.14, 2.056, 15.03], [8.123, 5.237, 20.788], [9.085, 1.948, 24.359], [6.273, 5.447, 24.292], [1.025, 1.945, 24.302], [3.513, 3.694, 22.542], [6.677, -0.01, 13.609], [1.608, 6.651, 19.823], [5.189, 2.088, 19.773], [2.138, 0.838, 14.027], [6.846, 3.385, 12.965], [3.531, 8.775, 18.765], [10.514, 7.668, 19.145], [10.393, 7.266, 16.418], [6.203, 6.221, 18.66], [10.688, 9.872, 16.134], [5.719, -0.283, 15.143], [10.313, -0.185, 18.996], [3.728, 4.499, 15.866], [5.605, 4.017, 16.039], [9.986, 0.892, 15.044], [8.86, 3.725, 18.691], [8.13, 0.439, 14.591], [0.46, -0.061, 13.679], [6.589, 7.758, 10.409], [7.168, 6.172, 12.395], [10.962, 4.525, 16.46], [3.515, 1.578, 16.212], [1.896, 6.574, 15.262], [3.059, 6.577, 13.769], [8.335, 9.373, 11.576], [9.857, 3.148, 17.288], [4.673, 7.251, 18.534], [8.771, 6.683, 13.04], [4.216, 9.238, 15.42], [0.932, 2.321, 17.883]]}, "run_times": ["melt and quench of 2 cells with the learned potential PET-MAD, 64 runs (174 atoms): 2,351 to 6,699 s each on 4 vCPUs (AMD EPYC, Intel Xeon).", "r²SCAN relaxation, 128 runs (174 atoms): 99 to 1,350 s each on 16 vCPUs (AMD EPYC, Intel Xeon).", "HSE06 single point, 4 runs (174 atoms): 418 to 975 s each on 16 vCPUs (AMD EPYC, Intel Xeon)."]}